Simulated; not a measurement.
{"formula": "TiMo2NiP4", "space_group": "P-3m1", "property": "electric field gradients and quadrupole couplings", "method": {"name": "r²SCAN", "program": "our DFT code", "known_error": "In our tests on 74 crystals, 83 quadrupole couplings of various elements lay typically 10% from the measured ones, and within 25% four times in five, though small ones can be far off."}, "notes": ["The gradients are for atoms at rest. Vzz is the tensor's principal value of largest size. A coupling is the size of eQVzz/h, for the isotope's tabulated quadrupole moment Q (Stone, IAEA, INDC(NDS)-0833, 2021). A site's number counts its element's sites in the structure's order.", "The gradient at Ni is less sure than the known error says. In our repeats of gradients over 0.3 × 10²¹ V/m² that passed our other checks, our DFT code's and VASP's sizes differed by over a quarter at 17 of 48 sites of Ni and 12 of 44 of Ir, against 4% of all others."], "caution": "Some of these results are doubtful; see the notes after them.", "values": {"sites": {"Ti": {"Vzz_1e21_V_per_m2": -1.4, "asymmetry": 0.0, "Vzz_axis": "along c", "isotope": "49Ti", "quadrupole_coupling_size_MHz": 8.37, "highest_NQR_line_MHz": 1.79}, "Mo": {"Vzz_1e21_V_per_m2": -4.23, "asymmetry": 0.0, "isotope": "95Mo", "quadrupole_coupling_size_MHz": 2.25, "highest_NQR_line_MHz": 0.676}, "Ni": {"Vzz_1e21_V_per_m2": -2.01, "asymmetry": 0.0, "isotope": "61Ni", "quadrupole_coupling_size_MHz": 7.89, "highest_NQR_line_MHz": 3.94}, "P1": {"Vzz_1e21_V_per_m2": -1.04, "asymmetry": 0.0}, "P2": {"Vzz_1e21_V_per_m2": 1.03, "asymmetry": 0.0}}}, "structure": {"cell": {"a": 3.293, "c": 12.023}, "sites": [["Ti", "1a", 0, 0, 0], ["Mo", "2c", 0, 0, 0.2668], ["Ni", "1b", 0, 0, 0.5], ["P", "2d", "1/3", "2/3", 0.1346], ["P", "2d", "1/3", "2/3", 0.3943]], "relaxed_in": "r²SCAN", "starting_structure": "a calculated one from the Open Quantum Materials Database"}, "ground_state": {"method": "r²SCAN", "program": "our DFT code", "energy_above_hull_meV_per_atom": 21, "magnetic_order": "none"}, "notes_on_the_results": {"notes": ["At Mo, Ni, P1 and P2, a coarser mesh of k-points may change the gradient by up to a quarter, or by 0.04 × 10²¹ V/m² where it is small."]}, "run_times": {"this_property": ["Our DFT code, r²SCAN single point with electric field gradients (8 atoms, 4,375 k-points): 21 s on 16 vCPUs (AMD EPYC).", "Our DFT code, r²SCAN single point with electric field gradients (8 atoms, 1,764 k-points): 25 s on 4 vCPUs (AMD EPYC).", "Together these used 7.3 vCPU-minutes."]}}